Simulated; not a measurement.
{"formula": "KSrScSi2O7", "space_group": "P2_1/c", "property": "Bader charges", "method": {"name": "r²SCAN, with Bader's analysis of the density", "program": "our DFT code", "known_error": "In our tests on over 100 crystals, our DFT code's and VASP's mean charges of an element differed by 0.01 e in the median, and by about 0.3 e at most, in perchlorates, where our DFT code's match a calculation with all the electrons."}, "notes": ["Sites are numbered by element in the order of the structure's list, and are given only where an element's atoms differ by 0.05 e or more.", "A Bader charge is not an oxidation state: in a salt it's usually smaller, and in an alloy it also counts how the atoms share the space.", "Our own script averages the atoms' charges, and gives any maximum of the density on a bond between two like atoms of a non-metal or metalloid to those atoms.", "The remaining notes are on the crystal's structure and ground state.", "The gap in r²SCAN is typically 20 to 30% too narrow, by our tests."], "values": {"mean_charges_e": {"K": 0.85, "Sr": 1.66, "Sc": 2.18, "Si": 3.3, "O": -1.61}, "charges_of_unlike_sites_e": {"O1": -1.59, "O2": -1.7, "O3": -1.61, "O4": -1.6, "O5": -1.6, "O6": -1.6, "O7": -1.61}, "mean_basin_volumes_Å3": {"K": 18.3, "Sr": 16.7, "Sc": 8.5, "Si": 2.8, "O": 15.5}}, "structure": {"cell": {"a": 9.448, "b": 5.482, "c": 13.693, "beta": 117.5}, "sites": [["K", "4e", 0.0091, 0.2323, 0.1397], ["Sr", "4e", 0.4713, 0.2297, 0.3258], ["Sc", "4e", 0.266, 0.2356, 0.5238], ["Si", "4e", 0.1677, 0.7424, 0.1431], ["Si", "4e", 0.3309, 0.7216, 0.3834], ["O", "4e", 0.0207, 0.2328, 0.4403], ["O", "4e", 0.1754, 0.7004, 0.7649], ["O", "4e", 0.2629, 0.011, 0.6527], ["O", "4e", 0.2637, 0.5344, 0.622], ["O", "4e", 0.3078, 0.0598, 0.9102], ["O", "4e", 0.3275, 0.5904, 0.9724], ["O", "4e", 0.4843, 0.7482, 0.3602]], "relaxed_in": "r²SCAN", "starting_structure": "a measured one from the Crystallography Open Database"}, "ground_state": {"method": "r²SCAN", "program": "our DFT code", "energy_above_hull_meV_per_atom": 0, "magnetic_order": "none"}, "run_times": {"this_property": ["Our DFT code, r²SCAN single point with Bader charges (48 atoms, 60 k-points): 40 s on 16 vCPUs (AMD EPYC)."]}}